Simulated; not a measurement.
{"formula": "Ca2PdAuP2", "space_group": "P-6m2", "property": "Bader charges", "method": {"name": "r²SCAN, with Bader's analysis of the density", "program": "our DFT code", "known_error": "In our tests on over 100 crystals, our DFT code's and VASP's mean charges of an element differed by 0.01 e in the median, and by about 0.3 e at most, in perchlorates, where our DFT code's match a calculation with all the electrons."}, "notes": ["Sites are numbered by element in the order of the structure's list, and are given only where an element's atoms differ by 0.05 e or more.", "A Bader charge is not an oxidation state: in a salt it's usually smaller, and in an alloy it also counts how the atoms share the space.", "Our own script averages the atoms' charges, and gives any maximum of the density on a bond between two like atoms of a non-metal or metalloid to those atoms.", "Electrons between the atoms, as in an electride, count as an atom's unless the density has a maximum there.", "The values leave out spin–orbit coupling."], "structure": {"cell": {"a": 4.15, "c": 8.194}, "sites": [["Ca", "2g", 0, 0, 0.2407], ["Pd", "1c", "1/3", "2/3", 0], ["Au", "1f", "2/3", "1/3", 0.5], ["P", "1d", "1/3", "2/3", 0.5], ["P", "1e", "2/3", "1/3", 0]], "relaxed_in": "r²SCAN", "starting_structure": "a calculated one from the Open Quantum Materials Database"}, "values": {"mean_charges_e": {"Ca": 1.47, "Pd": -0.6, "Au": -0.66, "P": -0.84}, "charges_of_unlike_sites_e": {"P1": -0.69, "P2": -0.98}, "mean_basin_volumes_Å3": {"Ca": 13.5, "Pd": 22.7, "Au": 25.4, "P": 23.6}}, "ground_state": {"method": "r²SCAN", "program": "our DFT code", "energy_above_hull_meV_per_atom": 0, "magnetic_order": "none"}, "run_times": {"this_property": ["Our DFT code, r²SCAN single point with Bader charges (6 atoms, 864 k-points): 22 s on 4 vCPUs (AMD EPYC)."]}}